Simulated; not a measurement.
{"formula": "PdAsO4·H2O", "space_group": "C2/c", "property": "relaxed structure and formation energy", "method": {"name": "r²SCAN", "program": "dft", "known_error": "On oxides and halides in our tests, it missed measured formation enthalpies by 0.07 eV per atom and volumes by 1% on average. Its competing phases and elements may have used any of our builds. Put on one zero, their energies agreed within 0.13 meV per atom in nine of ten, but about one magnetic run in fifty ended in another state."}, "notes": ["A learned potential took the relaxation's first steps, and DFT finished it. No distortion of lower symmetry was looked for, except any that an order of spins or orbitals brings, so the crystal may be unstable against one.", "The hull is built from a list of measured and predicted phases of these elements, in the same method. Most of those were relaxed by a learned potential and then loosely by DFT, which in a few left the potential's cell as it was.", "In our tests the cohesive energies of 22 transition metals missed by 0.4 eV per atom on average, and a compound carries its elements' errors in proportion.", "The formation energy leaves out zero-point energy, which matters with so much hydrogen.", "A label such as O1 counts that element's sites, in the structure's order.", "Our list of phases has no other structure of this formula, so none was compared.", "Its gap is called direct or indirect in the zone of the magnetic cell, which is twice as large as the crystal's primitive cell and folds its bands.", "r²SCAN can choose the wrong magnetic order, or give one to a crystal that really has none."], "caution": "Some of these results are doubtful; see the notes after them.", "values": {"formation_energy_eV_per_atom": -0.963, "energy_above_hull_meV_per_atom": 10, "cohesive_energy_eV_per_atom": 3.83, "band_gap_eV": 1.3, "gap_is_direct": true, "least_direct_gap_eV": 1.3, "density_g_per_cm3": 4.5, "volume_Å3_per_atom": 10.79, "magnetic_order": "antiferromagnetic", "kind_of_order_is_decided_in_this_method": true, "net_moment_μB_per_formula_unit": 0.0, "dimensions_of_bonding": 3, "is_polar": false, "nearest_neighbours_Å": {"H–O": 1.0, "As–O": 1.69, "Pd–O": 2.0}, "neighbours": {"Pd": "6 O (2 at 2.00, 2 at 2.01 and 2 at 2.31 Å)", "H": "1 O at 1.00 Å, facing 1 O at 1.64 Å (O–H···O 161°)", "As": "4 O (2 at 1.69 and 2 at 1.70 Å) [AsO₄ tetrahedron, angles 107 to 114°]", "O1": "2 H at 1.00 Å (108° apart) and 2 Pd at 2.31 Å (Pd–O–Pd 124°)", "O2": "1 As at 1.69 Å and 1 Pd at 2.00 Å (As–O–Pd 129°)", "O3": "1 H at 1.64 Å (bonded to another atom), 1 As at 1.70 Å and 1 Pd at 2.01 Å (As–O–Pd 123°)"}, "lowest_mixture_of_other_formulas": [{"formula": "H5As3O10", "space_group": "P-1", "share_of_atoms": 0.667, "formation_energy_eV_per_atom": -1.16, "structure_is_from": "the Materials Project"}, {"formula": "Pd2O3", "space_group": "Cmmm", "share_of_atoms": 0.278, "formation_energy_eV_per_atom": -0.51, "structure_is_from": "OQMD"}, {"formula": "H2O", "space_group": "Cmc2_1", "share_of_atoms": 0.056, "formation_energy_eV_per_atom": -1.045, "structure_is_from": "the Materials Project"}], "energy_above_that_mixture_meV_per_atom": 10}, "structure": {"cell": {"a": 7.042, "b": 7.891, "c": 7.551, "beta": 112.17}, "sites": [["Pd", "4c", 0.25, 0.25, 0], ["H", "8f", 0.0841, 0.0385, 0.7009], ["As", "4e", 0, 0.4264, 0.25], ["O", "4e", 0, 0.8869, 0.25], ["O", "8f", -0.0083, 0.3069, 0.4326], ["O", "8f", 0.2191, 0.4564, 0.8352]], "relaxed_in": "r²SCAN", "before_relaxation": {"source": "a calculated one from the Open Quantum Materials Database", "space_group": "C2/c", "cell": {"a": 6.959, "b": 7.79, "c": 7.5, "beta": 112.94}, "sites": [["Pd", "4c", 0.25, 0.25, 0], ["H", "8f", 0.0886, 0.0386, 0.7002], ["As", "4e", 0, 0.4201, 0.25], ["O", "4e", 0, 0.8841, 0.25], ["O", "8f", 0.0058, 0.3008, 0.4441], ["O", "8f", 0.2259, 0.4579, 0.8309]]}}, "notes_on_the_results": {"notes": ["Through its 6 O, Pd shares corners with 2 Pd (Pd–O–Pd 124°) and 4 As. Through its 4 O, As shares corners with 4 Pd.", "The formation energy is relative to fcc Pd (ferromagnetic in r²SCAN, unlike the real metal; the moments lower that metal by about 10 meV per Pd atom), H₂ molecules, black As (not its usual form) and O₂ molecules.", "Without a U, the gap in r²SCAN of a compound with moments on an open d shell can be several times too narrow."]}, "run_times": {"relaxation_and_ground_state": ["The learned potential PET-MAD, first guess at the structure, which DFT may not use (18 atoms): 10 s on 4 vCPUs (Intel Xeon).", "r²SCAN single point, 2 runs (18 atoms): 11 s (96 k-points, light settings) and 19 s (48 k-points, spin-polarised) on 4 vCPUs (Intel Xeon).", "r²SCAN single point, 13 runs (spin-polarised): from 7 s (18 atoms, 96 k-points, light settings) to 36 s (36 atoms, 120 k-points) on 16 vCPUs, summing to 3.1 min.", "r²SCAN relaxation, 2 runs (spin-polarised, 8 steps): 10 s (36 atoms, 24 k-points) and 11 s (18 atoms, 96 k-points) on 16 vCPUs (AMD EPYC).", "r²SCAN single point with band energies, 2 runs (36 atoms, 120 k-points, spin-polarised): 22 s (bands at 18 k-points) and 90 s (bands at 86 k-points) on 16 vCPUs.", "Together these used 87 vCPU-minutes."]}}